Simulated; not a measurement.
{"formula": "ThTe2I2", "space_group": "C2/m", "property": "phonon spectrum", "method": {"name": "harmonic phonons by finite displacements in r²SCAN+rVV10", "program": "The DFT code for the forces and phonopy 4.13 for the interpolation, with our own scripts for the force constants and sums", "known_error": "In our tests of r²SCAN on insulators without moments, the highest optical frequency at Γ, without any longitudinal shift, was typically 1.3% from the measured one (91 crystals) and the entropy at 298 K 1.2% (62), with nine in ten within about 6 and 4%, but one soft polar mode was 30% too low."}, "notes": ["The force constants are from frozen waves at 6 distinct wavevectors, on a superlattice that is at least 15 Å across.", "The LO–TO splitting is from Born charges and ε∞ found by perturbation theory with r²SCAN.", "The optical frequencies at Γ are without the shift of the longitudinal modes.", "The sums over the modes are given whether or not the crystal survives to each temperature, and leave out anharmonicity and thermal expansion.", "An instability between the calculated wavevectors could be missed, as could a weak one to a uniform strain.", "The Debye temperature is that of a Debye spectrum with the same mean frequency, and can lie far from the usual one, which rests on the sound waves.", "The dispersion's lines are in the reciprocal axes of the conventional cell, and run from Γ up to the wave that doubles the primitive cell. A point with * is interpolated, which is least sure for the lowest branches, and can make a real mode imaginary. At ζ = 0 the longitudinal modes have their shift for that direction.", "Wavevectors q are in the reciprocal axes of the conventional cell. After ≡ comes the shortest equivalent one.", "The vibrations are calculated without spin–orbit coupling, which can shift them with such heavy atoms."], "caution": "The crystal's structure or ground state is in some doubt; see the notes after the results.", "structure": {"cell": {"a": 7.665, "b": 14.416, "c": 7.758, "beta": 110.69}, "sites": [["Th", "4g", 0, 0.1422, 0], ["Te", "4i", 0.1324, 0, 0.3424], ["Te", "4i", 0.3438, 0, 0.1214], ["I", "8j", 0.2294, 0.2081, 0.7451]], "relaxed_in": "r²SCAN+rVV10", "starting_structure": "a measured one from the Crystallography Open Database"}, "values": {"has_imaginary_modes": false, "highest_frequency_cm-1": 208, "optical_frequencies_at_gamma_cm-1": [32, 39, 47, 48, 53, 57, 60, 61, 74, 77, 81, 93, 93, 94, 95, 97, 102, 109, 115, 120, 126, 127, 129, 141, 145, 197, 205], "highest_longitudinal_frequency_at_gamma_cm-1": 206, "frequencies_at_zone_boundary_cm-1": {"q = (0, 0, 1/2)": [14, 18, 30, 30, 41, 46, 49, 54, 57, 57, 62, 74, 74, 83, 92, 92, 93, 94, 100, 101, 106, 116, 119, 125, 128, 130, 137, 150, 201, 204], "q = (1/2, 1/2, 0)": [22, 24, 30, 39, 44, 46, 48, 49, 55, 59, 60, 72, 73, 75, 93, 94, 98, 100, 101, 105, 109, 112, 120, 121, 132, 136, 140, 144, 201, 202], "q = (1, 0, 1/2) ≡ (0, 1, 1/2)": [23, 29, 34, 36, 38, 44, 49, 53, 55, 58, 62, 65, 74, 74, 92, 94, 96, 101, 102, 107, 108, 114, 115, 125, 131, 138, 142, 145, 201, 202], "q = (1, 0, 0) ≡ (0, 1, 0)": [23, 26, 32, 35, 44, 44, 53, 53, 54, 54, 63, 69, 70, 76, 90, 91, 95, 98, 102, 109, 111, 113, 114, 126, 133, 138, 141, 155, 198, 205], "q = (1/2, 1/2, 1/2)": [24, 26, 29, 41, 43, 44, 46, 50, 53, 58, 62, 71, 74, 80, 92, 93, 97, 99, 100, 102, 109, 114, 120, 123, 127, 133, 141, 147, 195, 208]}, "dispersion_cm-1": {"(ζ, 0, 0)": {"ζ = 0": [0, 0, 0, 32, 39, 47, 48, 53, 57, 60, 61, 74, 77, 81, 93, 93, 94, 95, 102, 102, 109, 115, 120, 126, 129, 139, 141, 146, 197, 206], "ζ = 1/2*": [22, 31, 33, 36, 39, 44, 47, 52, 53, 60, 61, 72, 72, 75, 92, 95, 97, 100, 101, 106, 110, 111, 117, 128, 131, 134, 138, 145, 201, 203], "ζ = 1": [23, 26, 32, 35, 44, 44, 53, 53, 54, 54, 63, 69, 70, 76, 90, 91, 95, 98, 102, 109, 111, 113, 114, 126, 133, 138, 141, 155, 198, 205]}, "(0, ζ, 0)": {"ζ = 0": [0, 0, 0, 32, 39, 47, 48, 53, 57, 60, 62, 74, 77, 81, 93, 93, 94, 95, 97, 102, 109, 118, 120, 127, 129, 141, 145, 152, 197, 205], "ζ = 1/2*": [13, 18, 30, 33, 38, 43, 47, 53, 56, 61, 63, 71, 75, 78, 91, 92, 95, 97, 102, 103, 109, 116, 119, 122, 136, 139, 141, 153, 198, 205], "ζ = 1": [23, 26, 32, 35, 44, 44, 53, 53, 54, 54, 63, 69, 70, 76, 90, 91, 95, 98, 102, 109, 111, 113, 114, 126, 133, 138, 141, 155, 198, 205]}, "(0, 0, ζ)": {"ζ = 0": [0, 0, 0, 32, 39, 47, 48, 53, 57, 60, 61, 74, 77, 81, 93, 93, 94, 95, 97, 102, 109, 115, 120, 126, 128, 129, 141, 149, 197, 206], "ζ = 1/4*": [10, 13, 21, 31, 40, 47, 48, 53, 57, 59, 61, 74, 75, 82, 92, 93, 94, 94, 99, 102, 108, 116, 120, 125, 128, 130, 139, 150, 199, 205], "ζ = 1/2": [14, 18, 30, 30, 41, 46, 49, 54, 57, 57, 62, 74, 74, 83, 92, 92, 93, 94, 100, 101, 106, 116, 119, 125, 128, 130, 137, 150, 201, 204]}}, "density_of_states": {"bin_width_cm-1": 20, "percent_of_modes": [2, 13, 18, 14, 14, 16, 12, 5, 0, 3, 4]}, "mean_frequency_cm-1": 90, "mean_frequency_by_element_cm-1": {"Th": 97, "Te": 95, "I": 81}, "debye_temperature_of_the_mean_frequency_K": 173, "widest_gap_cm-1": 40, "branch_groups": [{"branches": 14, "range_cm-1": [0, 83], "kinetic_energy_percent": {"Te": 43, "I": 40, "Th": 17}}, {"branches": 14, "range_cm-1": [90, 155], "kinetic_energy_percent": {"I": 46, "Te": 29, "Th": 25}}, {"branches": 2, "range_cm-1": [195, 208], "kinetic_energy_percent": {"Te": 96}}], "zero_point_energy_meV_per_atom": 16.7, "vibrational_free_energy_meV_per_atom": {"50 K": 14, "100 K": 5, "200 K": -29, "298 K": -75, "600 K": -262, "1000 K": -568}, "vibrational_entropy_J_per_K_mol_atoms": {"50 K": 11.6, "100 K": 24.4, "200 K": 40.2, "298 K": 49.9, "600 K": 67.1, "1000 K": 79.8}, "isochoric_heat_capacity_J_per_K_mol_atoms": {"50 K": 15.0, "100 K": 21.3, "200 K": 23.9, "298 K": 24.5, "600 K": 24.8, "1000 K": 24.9}, "isochoric_specific_heat_at_298_K_J_per_g_K": 0.165, "mean_on_site_force_constant_N_per_m": {"Th": 158, "Te": 92, "I": 58}, "rms_displacement_along_one_axis_at_298_K_Å": {"Th": 0.118, "Te": 0.151, "I": 0.147}, "rms_displacement_along_one_axis_at_0_K_Å": {"Th": 0.034, "Te": 0.046, "I": 0.046}, "rms_displacement_by_axis_at_298_K_Å": {"Th": {"a": 0.115, "b": 0.105, "c": 0.129}, "Te": {"a": 0.149, "b": 0.142, "c": 0.16}, "I": {"a": 0.142, "b": 0.155, "c": 0.132}}}, "ground_state": {"method": "r²SCAN+rVV10", "program": "dft", "energy_above_hull_meV_per_atom": 0, "magnetic_order": "none"}, "notes_on_the_results": {"notes": ["The zone's boundary is listed only where a wave doubles the cell. The softest mode there has 37% of its kinetic energy on Te, 32% on Th and 30% on I, and moves the atoms mostly along a.", "The remaining notes are on the crystal's structure and ground state.", "At its size, the gap in r²SCAN+rVV10 is typically 20 to 40% too narrow, by our tests, and can be under half the real one."]}, "run_times": {"this_property": ["r²SCAN+rVV10 single point (10 atoms, 4×4×4 k-mesh): 27 s on 4 vCPUs (AMD EPYC).", "r²SCAN+rVV10 single point, 78 runs: from 9 s (10 atoms, 4×4×4 k-mesh) to 44 s (20 atoms, 32 k-points) on 16 vCPUs (AMD EPYC), summing to 33 min.", "r²SCAN DFPT permittivity and Born charges with their ground state (10 atoms, 4×4×4 k-mesh, further k-points of its own for the field's response): 62 s on 16 vCPUs (AMD EPYC).", "phonopy, phonon spectrum and thermal properties from given force constants (10 atoms): 3 s on 4 vCPUs (AMD EPYC).", "phonopy, phonon density of states from given force constants (10 atoms): 3 s on 4 vCPUs (AMD EPYC).", "phonopy, phonon dispersion from given force constants (10 atoms): 2 s on 4 vCPUs (AMD EPYC).", "Together these used 9.1 vCPU-hours."]}}